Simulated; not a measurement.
{"formula": "RhPd3In4", "space_group": "P4/mmm", "property": "electric field gradients and quadrupole couplings", "method": {"name": "r²SCAN", "program": "dft", "known_error": "In our tests on 74 crystals, none a known magnet or with a U, 83 quadrupole couplings lay typically 10% from the measured ones, but small ones can be far off, and in four salts with nearly degenerate d orbitals Fe's Mössbauer splittings were mostly 1.6 to 3 times too large."}, "notes": ["Spin–orbit coupling is left out, which can move the gradients at and beside In. In our tests it moved some heavy elements' by next to nothing, and Bi's in Bi₂Se₃ by over half.", "The gradients are those of the magnetic state, whose order, uneven filling of the orbitals or slight distortion can give a site a gradient or an asymmetry that the structure's symmetry forbids. An NQR line leaves out the hyperfine field of that order, which would split it."], "caution": "Some of these results are doubtful; see the notes after them.", "structure": {"cell": {"a": 3.215, "c": 13.306}, "sites": [["Rh", "1a", 0, 0, 0], ["Pd", "1b", 0, 0, 0.5], ["Pd", "2g", 0, 0, 0.2467], ["In", "2h", 0.5, 0.5, 0.1214], ["In", "2h", 0.5, 0.5, 0.3739]], "relaxed_in": "r²SCAN", "starting_structure": "a calculated one from the Alexandria database"}, "values": {"sites": null}, "ground_state": {"method": "r²SCAN", "program": "dft", "energy_above_hull_meV_per_atom": 13, "magnetic_order": "antiferromagnetic", "kind_of_order_is_decided_in_this_method": false}, "notes_on_the_results": {"notes": ["The gradients are for atoms at rest. Vzz is the tensor's principal value of largest size, in 10²¹ V/m², and η its asymmetry. C_Q is the size of eQVzz/h, for ¹¹⁵In, which has spin 9/2 and Q = +772 mb (Stone, IAEA, INDC(NDS)-0833, 2021). A site's number counts its element's sites in the structure's order. None is given as a value, since a gradient at In didn't settle.", "The gradient at In1 didn't settle, since its Vzz of about +0.06 changes by 0.06 on a coarser mesh of k-points.", "At In2, Vzz = −0.68 along c and η = 0, so ¹¹⁵In has C_Q = 12.7 MHz and its highest NQR line at 2.11 MHz. A coarser mesh of k-points changes it by 9%.", "By Löwdin's projections, In2's p orbital along the axis of Vzz holds 0.73 electrons, and the two across it 0.72 each on average. These counts move charge from anions to cations, so they compare only between sites with like neighbours, and to about 0.03 electron. In our tests an imbalance of under 0.2 electron followed the gradient poorly.", "Vzz at other sites: Rh +0.38, Pd1 +1.64, Pd2 +0.54. Vzz at Rh is unsure, since it changes much with the k-points.", "At another element's site that isn't called unsure, a coarser mesh of k-points may change the gradient by up to a quarter, or by 0.04 × 10²¹ V/m² where it is small.", "The remaining notes are on the crystal's structure and ground state.", "The magnetic order is undecided, since the lowest states are too close to rank with confidence. DFT often gives a metal weak moments that the real one lacks, so this one's may not be real."]}, "run_times": {"this_property": ["r²SCAN single point with electric field gradients, 2 runs (16 atoms, spin-polarised): 33 s (324 k-points) and 54 s (784 k-points) on 16 vCPUs (AMD EPYC).", "r²SCAN single point (16 atoms, 338 k-points, spin-polarised): 39 s on 16 vCPUs (AMD EPYC).", "Together these used 34 vCPU-minutes."]}}